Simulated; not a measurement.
{"formula": "V4CoIr5", "space_group": "P4/mmm", "property": "optical response and colour of a metal", "method": {"name": "r²SCAN", "program": "dft", "known_error": "In our tests on 21 metals, its reflectance near 633 nm missed the measured one by 4 percentage points in the median, but by 19 to 28 in copper, TiN and AuAl₂, and in an earlier test by 38 in VN."}, "notes": ["The spectrum is that of independent particles, without local fields or spin–orbit coupling. The free electrons' damping isn't calculated, but taken as 0.1 eV. The transitions between bands are smeared by 0.1 eV, and their lifetimes, which would smooth peaks and dips, are left out.", "A reflectance is a flat surface's at normal incidence, and the colour is that of its mirror reflection in daylight. They and ε are means over polarisations. The film is free-standing and has that mean ε, and the sunlight is AM1.5G. The sphere is far smaller than the wavelength, and a value for a range is a mean over photon energy.", "These are the figures of the magnetic order that is given, and can change much with that order. The plasma energy and colour can be far off if the moments are false.", "The lowest plasmon is taken as the first energy at which ε₁ rises through zero with an ε₂ under 2, or under 5 if that zero is sharp.", "The remaining notes are on the crystal's structure and ground state.", "r²SCAN puts the magnetic metals Cr, Fe and Co too low in energy beside many of their compounds, so one that has been made can seem unstable, most of all where that element is among its competing phases.", "r²SCAN can give a metal moments that are too large, or that the real one lacks, and can choose the wrong order."], "caution": "The crystal's structure or ground state is in some doubt; see the notes after the results.", "values": {"unscreened_plasma_energy_of_free_electrons_eV": 6.08, "least_unscreened_plasma_energy_over_polarisations_eV": 4.43, "polarisation_of_plasmon_and_onset": "across c", "lowest_plasmon_eV": null, "interband_onset_eV": null, "reflectance_percent": {"450 nm": 63, "550 nm": 61, "633 nm": 60, "650 nm": 60}, "permittivity_at_633_nm": {"ε1": 4.0, "ε2": 34}, "interband_ε2": {"0.5 eV": 80, "0.75 eV": 47, "1 eV": 31, "1.25 eV": 31, "1.5 eV": 31, "2 eV": 33, "3 eV": 27, "5 eV": 10}, "colour_CIELAB": {"L*": 82, "a*": 0, "b*": -2, "C*": 2}, "sunlight_absorbed_by_an_opaque_piece_percent": 34, "daylight_through_a_10_nm_film_percent": 12, "width_of_hyperbolic_range_eV": 0.0, "absorption_of_a_small_sphere_in_water_um2_per_um3": {"400 to 700 nm": 8.1, "700 to 1350 nm": 4.1}, "mean_interband_ε2_from_800_to_2500_nm": 40}, "structure": {"cell": {"a": 2.733, "c": 18.065}, "sites": [["V", "2g", 0, 0, 0.1972], ["V", "2g", 0, 0, 0.3993], ["Co", "1a", 0, 0, 0], ["Ir", "1d", 0.5, 0.5, 0.5], ["Ir", "2h", 0.5, 0.5, 0.0982], ["Ir", "2h", 0.5, 0.5, 0.2987]], "relaxed_in": "r²SCAN", "starting_structure": "a calculated one from the Alexandria database"}, "ground_state": {"method": "r²SCAN", "program": "dft", "energy_above_hull_meV_per_atom": 99, "magnetic_order": "ferromagnetic", "kind_of_order_is_decided_in_this_method": false}, "notes_on_the_results": {"notes": ["The free electrons' plasma energy is 6.08 eV (6.8 across c and 4.4 along c). The plasmon is given for light polarised across c, where the crystal conducts best. That polarisation's ε₁ first rises through zero at 1.46 eV, but with an ε₂ of 33 that is too damped to count as a plasmon. That polarisation has no plasmon up to 24 eV.", "For light polarised across c, the ε₂ of the transitions between bands is already over 1 at 0.3 eV, the lowest energy that is looked at, so no onset is given.", "The absorption of a small sphere of it in water has no strong, clear peak between 0.5 and 5 eV, but rises to 48 μm² per μm³ by 5 eV. The sphere's plasmon needs ε₁ near −3.5 and a small ε₂.", "From 2.26 eV to 2.54 eV, ε₁ is negative for one polarisation and positive for another. But to count as hyperbolic it has to be larger in size than ε₂ in both, and no such range is 0.05 eV wide. Within that stretch it comes nearest at 2.41 eV, where ε is 1.8 + 33i across c and −1.7 + 33i along c.", "The remaining notes are on the crystal's structure and ground state.", "The magnetic order is undecided, since the lowest states are too close to rank with confidence."]}, "run_times": {"this_property": ["r²SCAN single point with independent-particle optics (10 atoms, 1,024 k-points, 512-point k-mesh for the optics, 176 bands, k·p interpolation between the k-points, spin-polarised): 2.5 min on 16 vCPUs (Intel Xeon)."]}}